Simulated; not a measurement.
{"formula": "Na2TbTmSe4", "space_group": "P2/m", "property": "effective masses", "method": {"name": "r²SCAN+rVV10 without spin–orbit coupling or phonons, as the bare bands' conductivity masses, averaged over each edge's carriers at 300 K", "program": "Our DFT code and BoltzTraP2 26.3.1", "known_error": "We have no test with 4f electrons in the core, and in our tests against HSE06 with spin–orbit coupling, r²SCAN's mean masses were 8% off for the electrons of 12 semiconductors and 13% off for the holes of nine, which were mostly too light."}, "notes": ["A carrier's mass is the harmonic mean over directions.", "The distance to the next band is the least at one k-point, among the states within 0.1 eV of the edge.", "Real 4f levels, which are left out, can lie within the gap, and then take the place of a band edge.", "Coordinates of k are in the reciprocal axes of the conventional cell.", "The remaining notes are on the crystal's structure and ground state.", "Tb and Tm are calculated as trivalent, with their 4f electrons held in the core, so those moments and levels are left out. Their PAW files are pslibrary's, regenerated with an added f projector that was set by agreement with VASP.", "Tm's empty 4f level may really lie below the conduction band, and narrow the gap.", "The gap in r²SCAN+rVV10 is usually too narrow, unless a real 4f level lies inside it."], "values": {"electron_mass_mₑ": 0.52, "electron_masses_by_direction_mₑ": {"along b": 0.45, "along a": 0.47, "normal to the ab plane": 0.7}, "electron_density_of_states_mass_mₑ": 1.0, "effective_density_of_conduction_states_at_300_K_per_cm3": 2.7e+19, "conduction_bottom_at": "zone-boundary point k = (0.5, 0.5, −0.5)", "distance_to_the_next_conduction_band_eV": 0.02, "hole_mass_mₑ": 0.72, "hole_masses_by_direction_mₑ": {"along b": 0.52, "along a": 0.52, "normal to the ab plane": 2.9}, "hole_density_of_states_mass_mₑ": 1.4, "effective_density_of_valence_states_at_300_K_per_cm3": 4.2e+19, "valence_top_at": "Γ", "distance_to_the_next_valence_band_eV": 0.0}, "structure": {"cell": {"a": 7.079, "b": 4.085, "c": 7.256, "beta": 108.96}, "sites": [["Na", "1a", 0, 0, 0], ["Na", "1e", 0.5, 0.5, 0], ["Tb", "1f", 0, 0.5, 0.5], ["Tm", "1g", 0.5, 0, 0.5], ["Se", "2m", 0.2482, 0, 0.7328], ["Se", "2n", 0.2603, 0.5, 0.2693]], "relaxed_in": "r²SCAN+rVV10", "starting_structure": "a calculated one from the Alexandria database"}, "ground_state": {"method": "r²SCAN+rVV10", "program": "our DFT code", "energy_above_hull_meV_per_atom": 1, "magnetic_order_without_4f_moments": "none"}, "notes_on_the_results": {"notes": ["The conduction band comes within 0.02 eV of its bottom at Γ too.", "Two bands meet at the valence top, to within 5 meV."]}, "run_times": {"this_property": ["Our DFT code, r²SCAN+rVV10 single point with band energies (8 atoms, 54 k-points, bands at 78 k-points): 34 s on 4 vCPUs (Intel Xeon).", "Our DFT code, r²SCAN+rVV10 single point with band energies, 4 runs (8 atoms, 54 k-points): from 14 s (bands at 293 k-points) to 22 s (bands at 320 k-points) on 16 vCPUs (Intel Xeon), summing to 68 s.", "BoltzTraP2, band interpolation and Boltzmann transport (8 atoms, 5 bands, 591 irreducible k-points): 8 s on 4 vCPUs (AMD EPYC).", "Together these used 21 vCPU-minutes."]}}